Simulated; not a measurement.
{"formula": "Ba2SnS3F2", "space_group": "Pnma", "property": "infrared spectrum", "method": {"name": "r²SCAN, from the harmonic vibrations at Γ and the Born charges", "program": "dft", "known_error": "In our tests of r²SCAN on 200 measured infrared and Raman lines of 41 crystals, half of the frequencies were within 1.6% and nine in ten within 7%, soft ones worst, but no intensity was compared with a measurement."}, "notes": ["By symmetry, the optical modes are 13Ag + 11B1g + 13B2g + 11B3g, seen in Raman spectra alone; 12B1u + 10B2u + 12B3u, seen in infrared spectra alone; and 11Au, seen in neither.", "Only a few kinds of bond are examined in naming a mode's motion, so it may also stretch others.", "The lines are at their harmonic, transverse frequencies. Stability away from Γ wasn't calculated. Intensities are areas, averaged over directions and for a mole of the formula as it's written. A relative one has the largest as 100, and is null where symmetry forbids the line. Brackets give the direction of the field that is absorbed. Only the main shares of the kinetic energy are given.", "The values leave out spin–orbit coupling.", "The remaining notes are on the crystal's structure and ground state.", "The gap in r²SCAN is typically 20 to 30% too narrow, by our tests."], "structure": {"cell": {"a": 6.255, "b": 19.333, "c": 6.361}, "sites": [["Ba", "8d", 0.247, 0.076, -0.0025], ["Sn", "4c", 0.3431, 0.25, 0.5838], ["S", "4c", 0.2368, 0.25, 0.9584], ["S", "8d", 0.2568, 0.6373, -0.0159], ["F", "8d", 0.0009, 0.4993, 0.2528]], "relaxed_in": "r²SCAN", "starting_structure": "a measured one from the Crystallography Open Database"}, "values": {"infrared_active_lines": 34, "strongest_line_cm-1": 255, "its_intensity_km_per_mol": 506, "total_intensity_km_per_mol": 2284, "highest_polar_longitudinal_frequency_cm-1": 420, "lines": [{"frequency_cm-1": 34, "symmetry": "Au", "relative_intensity": null, "raman_active": false, "kinetic_energy": "Ba 80%"}, {"frequency_cm-1": 37, "symmetry": "B2u (∥ b)", "relative_intensity": 0, "raman_active": false, "kinetic_energy": "Ba 81%"}, {"frequency_cm-1": 45, "symmetry": "Ag", "relative_intensity": null, "raman_active": true, "kinetic_energy": "Sn 61%, S 27%"}, {"frequency_cm-1": 45, "symmetry": "B2g", "relative_intensity": null, "raman_active": true, "kinetic_energy": "Sn 58%, S 30%"}, {"frequency_cm-1": 64, "symmetry": "B3u (∥ a)", "relative_intensity": 0, "raman_active": false, "kinetic_energy": "Sn 48%, Ba 35%"}, {"frequency_cm-1": 66, "symmetry": "B1u (∥ c)", "relative_intensity": 1, "raman_active": false, "kinetic_energy": "Sn 49%, Ba 35%"}, {"frequency_cm-1": 66, "symmetry": "B1g", "relative_intensity": null, "raman_active": true, "kinetic_energy": "Sn 49%, S 30%, Ba 21%"}, {"frequency_cm-1": 68, "symmetry": "B3g", "relative_intensity": null, "raman_active": true, "kinetic_energy": "Ba 62%, S 27%"}, {"frequency_cm-1": 71, "symmetry": "B3u (∥ a)", "relative_intensity": 0, "raman_active": false, "kinetic_energy": "Ba 79%"}, {"frequency_cm-1": 74, "symmetry": "Au", "relative_intensity": null, "raman_active": false, "kinetic_energy": "Ba 68%, S 17%"}, {"frequency_cm-1": 78, "symmetry": "Ag", "relative_intensity": null, "raman_active": true, "kinetic_energy": "Ba 38%, Sn 38%, S 23%"}, {"frequency_cm-1": 79, "symmetry": "B1g", "relative_intensity": null, "raman_active": true, "kinetic_energy": "Ba 84%"}, {"frequency_cm-1": 81, "symmetry": "B3g", "relative_intensity": null, "raman_active": true, "kinetic_energy": "Ba 88%"}, {"frequency_cm-1": 82, "symmetry": "B2g", "relative_intensity": null, "raman_active": true, "kinetic_energy": "Ba 87%"}, {"frequency_cm-1": 84, "symmetry": "Au", "relative_intensity": null, "raman_active": false, "kinetic_energy": "Ba 43%, Sn 31%, S 26%"}, {"frequency_cm-1": 85, "symmetry": "B1u (∥ c)", "relative_intensity": 1, "raman_active": false, "kinetic_energy": "Ba 94%"}, {"frequency_cm-1": 86, "symmetry": "B3u (∥ a)", "relative_intensity": 0, "raman_active": false, "kinetic_energy": "Sn 68%, S 28%"}, {"frequency_cm-1": 87, "symmetry": "Ag", "relative_intensity": null, "raman_active": true, "kinetic_energy": "Ba 70%, Sn 21%"}, {"frequency_cm-1": 87, "symmetry": "B2g", "relative_intensity": null, "raman_active": true, "kinetic_energy": "Ba 85%"}, {"frequency_cm-1": 87, "symmetry": "B3g", "relative_intensity": null, "raman_active": true, "kinetic_energy": "Sn 41%, S 30%, Ba 29%"}, {"frequency_cm-1": 87, "symmetry": "B1u (∥ c)", "relative_intensity": 0, "raman_active": false, "kinetic_energy": "Ba 84%"}, {"frequency_cm-1": 89, "symmetry": "B1g", "relative_intensity": null, "raman_active": true, "kinetic_energy": "Ba 94%"}, {"frequency_cm-1": 92, "symmetry": "Au", "relative_intensity": null, "raman_active": false, "kinetic_energy": "Ba 78%"}, {"frequency_cm-1": 94, "symmetry": "Ag", "relative_intensity": null, "raman_active": true, "kinetic_energy": "Ba 64%, Sn 28%"}, {"frequency_cm-1": 98, "symmetry": "B2u (∥ b)", "relative_intensity": 15, "raman_active": false, "kinetic_energy": "Ba 40%, Sn 36%, S 24%"}, {"frequency_cm-1": 109, "symmetry": "B2g", "relative_intensity": null, "raman_active": true, "kinetic_energy": "Sn 45%, S 37%, Ba 18%"}, {"frequency_cm-1": 113, "symmetry": "B1u (∥ c)", "relative_intensity": 0, "raman_active": false, "kinetic_energy": "Sn 58%, S 27%"}, {"frequency_cm-1": 122, "symmetry": "B2u (∥ b)", "relative_intensity": 0, "raman_active": false, "kinetic_energy": "Ba 51%, S 48%"}, {"frequency_cm-1": 125, "symmetry": "B3g", "relative_intensity": null, "raman_active": true, "kinetic_energy": "Ba 81%, S 18%"}, {"frequency_cm-1": 126, "symmetry": "B1g", "relative_intensity": null, "raman_active": true, "kinetic_energy": "S 65%, Ba 29%"}, {"frequency_cm-1": 127, "symmetry": "Ag", "relative_intensity": null, "raman_active": true, "kinetic_energy": "Ba 99%"}, {"frequency_cm-1": 128, "symmetry": "B3u (∥ a)", "relative_intensity": 0, "raman_active": false, "kinetic_energy": "Ba 91%"}, {"frequency_cm-1": 130, "symmetry": "B2g", "relative_intensity": null, "raman_active": true, "kinetic_energy": "Ba 78%, Sn 17%"}, {"frequency_cm-1": 135, "symmetry": "B2u (∥ b)", "relative_intensity": 0, "raman_active": false, "kinetic_energy": "Ba 49%, S 49%"}, {"frequency_cm-1": 135, "symmetry": "Au", "relative_intensity": null, "raman_active": false, "kinetic_energy": "S 83%"}, {"frequency_cm-1": 137, "symmetry": "B3g", "relative_intensity": null, "raman_active": true, "kinetic_energy": "S 71%, Ba 22%"}, {"frequency_cm-1": 138, "symmetry": "B1g", "relative_intensity": null, "raman_active": true, "kinetic_energy": "Ba 56%, S 31%"}, {"frequency_cm-1": 148, "symmetry": "B1u (∥ c)", "relative_intensity": 26, "raman_active": false, "kinetic_energy": "S 88%"}, {"frequency_cm-1": 148, "symmetry": "B2g", "relative_intensity": null, "raman_active": true, "kinetic_energy": "S 84%"}, {"frequency_cm-1": 154, "symmetry": "B3u (∥ a)", "relative_intensity": 36, "raman_active": false, "kinetic_energy": "S 88%"}, {"frequency_cm-1": 154, "symmetry": "Ag", "relative_intensity": null, "raman_active": true, "kinetic_energy": "S 87%"}, {"frequency_cm-1": 155, "symmetry": "Au", "relative_intensity": null, "raman_active": false, "kinetic_energy": "S 83%"}, {"frequency_cm-1": 158, "symmetry": "B3g", "relative_intensity": null, "raman_active": true, "kinetic_energy": "S 77%"}, {"frequency_cm-1": 159, "symmetry": "B2u (∥ b)", "relative_intensity": 2, "raman_active": false, "kinetic_energy": "S 91%"}, {"frequency_cm-1": 160, "symmetry": "Ag", "relative_intensity": null, "raman_active": true, "kinetic_energy": "S 77%, Sn 17%"}, {"frequency_cm-1": 160, "symmetry": "B1g", "relative_intensity": null, "raman_active": true, "kinetic_energy": "S 91%"}, {"frequency_cm-1": 161, "symmetry": "B3u (∥ a)", "relative_intensity": 12, "raman_active": false, "kinetic_energy": "S 76%, Sn 16%"}, {"frequency_cm-1": 174, "symmetry": "B1u (∥ c)", "relative_intensity": 1, "raman_active": false, "kinetic_energy": "S 74%, Sn 20%"}, {"frequency_cm-1": 177, "symmetry": "B2g", "relative_intensity": null, "raman_active": true, "kinetic_energy": "S 74%, Sn 18%"}, {"frequency_cm-1": 179, "symmetry": "B1g", "relative_intensity": null, "raman_active": true, "kinetic_energy": "F 100%"}, {"frequency_cm-1": 179, "symmetry": "Ag", "relative_intensity": null, "raman_active": true, "kinetic_energy": "F 100%"}, {"frequency_cm-1": 180, "symmetry": "B2u (∥ b)", "relative_intensity": 0, "raman_active": false, "kinetic_energy": "F 99%"}, {"frequency_cm-1": 180, "symmetry": "B3u (∥ a)", "relative_intensity": 0, "raman_active": false, "kinetic_energy": "F 99%"}, {"frequency_cm-1": 191, "symmetry": "Au", "relative_intensity": null, "raman_active": false, "kinetic_energy": "S 92%"}, {"frequency_cm-1": 192, "symmetry": "B3g", "relative_intensity": null, "raman_active": true, "kinetic_energy": "S 96%"}, {"frequency_cm-1": 192, "symmetry": "B2u (∥ b)", "relative_intensity": 3, "raman_active": false, "kinetic_energy": "F 83%"}, {"frequency_cm-1": 193, "symmetry": "B3u (∥ a)", "relative_intensity": 60, "raman_active": false, "kinetic_energy": "F 88%"}, {"frequency_cm-1": 194, "symmetry": "B2u (∥ b)", "relative_intensity": 38, "raman_active": false, "kinetic_energy": "S 71%"}, {"frequency_cm-1": 194, "symmetry": "Au", "relative_intensity": null, "raman_active": false, "kinetic_energy": "F 86%"}, {"frequency_cm-1": 194, "symmetry": "B1u (∥ c)", "relative_intensity": 59, "raman_active": false, "kinetic_energy": "F 88%"}, {"frequency_cm-1": 206, "symmetry": "B2g", "relative_intensity": null, "raman_active": true, "kinetic_energy": "F 99%"}, {"frequency_cm-1": 206, "symmetry": "B3g", "relative_intensity": null, "raman_active": true, "kinetic_energy": "F 99%"}, {"frequency_cm-1": 206, "symmetry": "B1g", "relative_intensity": null, "raman_active": true, "kinetic_energy": "F 69%, S 27%"}, {"frequency_cm-1": 207, "symmetry": "B1u (∥ c)", "relative_intensity": 0, "raman_active": false, "kinetic_energy": "F 95%"}, {"frequency_cm-1": 207, "symmetry": "Au", "relative_intensity": null, "raman_active": false, "kinetic_energy": "F 92%"}, {"frequency_cm-1": 208, "symmetry": "Ag", "relative_intensity": null, "raman_active": true, "kinetic_energy": "F 96%"}, {"frequency_cm-1": 210, "symmetry": "B1g", "relative_intensity": null, "raman_active": true, "kinetic_energy": "S 66%, F 27%"}, {"frequency_cm-1": 231, "symmetry": "B1g", "relative_intensity": null, "raman_active": true, "kinetic_energy": "F 98%"}, {"frequency_cm-1": 231, "symmetry": "Ag", "relative_intensity": null, "raman_active": true, "kinetic_energy": "F 99%"}, {"frequency_cm-1": 237, "symmetry": "B3g", "relative_intensity": null, "raman_active": true, "kinetic_energy": "F 99%"}, {"frequency_cm-1": 237, "symmetry": "B2g", "relative_intensity": null, "raman_active": true, "kinetic_energy": "F 99%"}, {"frequency_cm-1": 255, "symmetry": "B2u (∥ b)", "relative_intensity": 100, "raman_active": false, "kinetic_energy": "F 77%, S 17%"}, {"frequency_cm-1": 265, "symmetry": "B2g", "relative_intensity": null, "raman_active": true, "kinetic_energy": "F 87%"}, {"frequency_cm-1": 268, "symmetry": "B3g", "relative_intensity": null, "raman_active": true, "kinetic_energy": "F 96%"}, {"frequency_cm-1": 270, "symmetry": "B1u (∥ c)", "relative_intensity": 4, "raman_active": false, "kinetic_energy": "F 89%"}, {"frequency_cm-1": 271, "symmetry": "Au", "relative_intensity": null, "raman_active": false, "kinetic_energy": "F 96%"}, {"frequency_cm-1": 282, "symmetry": "Ag", "relative_intensity": null, "raman_active": true, "kinetic_energy": "S 87%", "motion": "stretches Sn–S"}, {"frequency_cm-1": 282, "symmetry": "B3u (∥ a)", "relative_intensity": 20, "raman_active": false, "kinetic_energy": "S 87%", "motion": "stretches Sn–S"}, {"frequency_cm-1": 304, "symmetry": "B1u (∥ c)", "relative_intensity": 12, "raman_active": false, "kinetic_energy": "S 83%", "motion": "stretches Sn–S"}, {"frequency_cm-1": 304, "symmetry": "B2g", "relative_intensity": null, "raman_active": true, "kinetic_energy": "S 85%", "motion": "stretches Sn–S"}, {"frequency_cm-1": 305, "symmetry": "B3u (∥ a)", "relative_intensity": 15, "raman_active": false, "kinetic_energy": "S 89%", "motion": "stretches Sn–S"}, {"frequency_cm-1": 305, "symmetry": "Ag", "relative_intensity": null, "raman_active": true, "kinetic_energy": "S 89%", "motion": "stretches Sn–S"}, {"frequency_cm-1": 315, "symmetry": "B1u (∥ c)", "relative_intensity": 16, "raman_active": false, "kinetic_energy": "S 78%, Sn 22%", "motion": "stretches Sn–S"}, {"frequency_cm-1": 317, "symmetry": "B2g", "relative_intensity": null, "raman_active": true, "kinetic_energy": "S 73%, Sn 22%", "motion": "stretches Sn–S"}, {"frequency_cm-1": 326, "symmetry": "B3u (∥ a)", "relative_intensity": 0, "raman_active": false, "kinetic_energy": "F 87%"}, {"frequency_cm-1": 357, "symmetry": "B2g", "relative_intensity": null, "raman_active": true, "kinetic_energy": "S 96%", "motion": "stretches Sn–S"}, {"frequency_cm-1": 358, "symmetry": "B1u (∥ c)", "relative_intensity": 4, "raman_active": false, "kinetic_energy": "S 96%", "motion": "stretches Sn–S"}, {"frequency_cm-1": 368, "symmetry": "Ag", "relative_intensity": null, "raman_active": true, "kinetic_energy": "S 94%", "motion": "stretches Sn–S"}, {"frequency_cm-1": 369, "symmetry": "B3u (∥ a)", "relative_intensity": 8, "raman_active": false, "kinetic_energy": "S 94%", "motion": "stretches Sn–S"}, {"frequency_cm-1": 393, "symmetry": "Au", "relative_intensity": null, "raman_active": false, "kinetic_energy": "S 73%, Sn 25%", "motion": "stretches Sn–S"}, {"frequency_cm-1": 393, "symmetry": "B3g", "relative_intensity": null, "raman_active": true, "kinetic_energy": "S 73%, Sn 25%", "motion": "stretches Sn–S"}, {"frequency_cm-1": 409, "symmetry": "B2u (∥ b)", "relative_intensity": 14, "raman_active": false, "kinetic_energy": "S 68%, Sn 25%", "motion": "stretches Sn–S"}, {"frequency_cm-1": 420, "symmetry": "B1g", "relative_intensity": null, "raman_active": true, "kinetic_energy": "S 73%, Sn 27%", "motion": "stretches Sn–S"}]}, "ground_state": {"method": "r²SCAN", "program": "dft", "energy_above_hull_meV_per_atom": 0, "magnetic_order": "none"}, "notes_on_the_results": {"notes": ["The Born charges, as means over directions and each element's atoms, are 2.85 for Ba, 2.76 for Sn, −1.72 for S and −1.65 for F. A line's dipole needn't follow from the mean Born charges, since their principal values run from −2.56 to −1.12 for S and from −2.11 to −1.39 for F."]}, "run_times": {"this_property": ["r²SCAN DFPT Γ-point phonons, permittivity and Born charges with their ground state (32 atoms, 18 k-points, further k-points of its own for the field's response): 2.7 min on 16 vCPUs (AMD EPYC)."]}}